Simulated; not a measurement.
{"formula": "CdZnMnTe3", "space_group": "Imm2", "property": "refractive index and optical absorption", "method": {"name": "r²SCAN+rVV10 by independent particles, moved to HSE06's gap, without excitons, local fields, phonons or spin–orbit coupling", "program": "dft", "known_error": "We have no test on magnets, and in our tests on 54 other crystals with direct gaps over 1.2 eV, it missed the refractive index measured below the gap by 3% on average."}, "notes": ["In a magnet one shift for all transitions is crude, and those within an ion's own shell, which colour many such crystals, are missing.", "The onsets share the error of HSE06's gap. In our tests on eight chalcogenides of divalent manganese, HSE06 missed the measured gap by 0.3 eV on average, and was about 1 eV too narrow in the one oxide.", "The remaining notes are on the crystal's structure and ground state.", "Without a U, the gap in r²SCAN+rVV10 of a compound with moments on an open d shell can be several times too narrow.", "With spin–orbit coupling a gap in r²SCAN+rVV10 is usually too narrow, so it needn't be nearer the real one than the gap without.", "r²SCAN+rVV10 can choose the wrong magnetic order, or give one to a crystal that really has none."], "caution": "Some of these results are doubtful; see the notes after them.", "values": {"refractive_index_at_long_wavelengths": 2.66, "electronic_permittivity": 7.07, "refractive_index_at_589_nm": 2.97, "refractive_index_at_589_nm_by_polarisation": {"along a": 2.96, "along b": 2.97, "along c": 2.99}, "birefringence_at_long_wavelengths": 0.017, "birefringence_at_589_nm": 0.029, "abbe_number": null, "onset_of_direct_absorption_at_1_per_μm_eV": 2.34, "onset_above_band_gap_eV": 0.05, "onset_of_direct_absorption_at_10_per_μm_eV": 3.09, "direct_absorption_at_589_nm_per_μm": 0, "efficiency_of_an_ideal_solar_cell_0.5_μm_thick_by_direct_absorption_percent": 15.2}, "structure": {"cell": {"a": 4.419, "b": 4.432, "c": 19.05}, "sites": [["Cd", "2a", 0, 0, 0], ["Zn", "2a", 0, 0, 0.333], ["Mn", "2a", 0, 0, 0.6726], ["Te", "2b", 0, 0.5, 0.2556], ["Te", "2b", 0, 0.5, 0.591], ["Te", "2b", 0, 0.5, 0.91]], "relaxed_in": "r²SCAN+rVV10", "starting_structure": "a calculated one from the Materials Project"}, "ground_state": {"method": "r²SCAN+rVV10", "program": "dft", "energy_above_hull_meV_per_atom": 18, "magnetic_order": "antiferromagnetic"}, "notes_on_the_results": {"notes": ["Every transition is moved up by 0.48 eV, which makes the least direct gap 2.29 eV, as in HSE06. That is also its band gap.", "The transition across r²SCAN+rVV10's least direct gap is allowed: its Kane energy 2|p|²/m is 6.65 eV, as a mean over polarisations (6.1 along a, 6.2 along b and 7.6 along c). That is summed over the 3 transitions within about 0.03 eV of the lowest.", "The polarisations' onsets lie close together: their spread, from where one reaches 1 per μm to where all do, is 0.03 eV.", "Up to 9 eV, the mean ε₂, smoothed by 0.1 eV, has peaks of 11 at 4.2 eV and 9.8 at 5.9 eV.", "The mean index rises by 0.3172 from 656 to 486 nm, for an Abbe number of 6.2, which doesn't count, since the crystal absorbs at or near those wavelengths.", "Sunlight (AM1.5G) offers 9.0 mA/cm² above the band gap of 2.29 eV, of which a film 500 nm thick on a mirror, with no reflection at its front, absorbs 8.3. With only the radiative loss of a perfect absorber with that gap, a film's efficiency would be 15.2%.", "Spin–orbit coupling, which is left out, narrows the band gap by an estimated 0.20 eV, and may move the onsets by as much. The absorption at 589 nm could then be much stronger."]}, "run_times": {"this_property": ["HSE06 single point with band energies (12 atoms, 36 k-points, bands at 3 k-points, spin-polarised): 59 s on 16 vCPUs (AMD EPYC).", "PBEsol+U single point (12 atoms, 12 k-points, spin-polarised): 8 s on 4 vCPUs (Intel Xeon Platinum 8488C).", "HSE06 single point (12 atoms, 36 k-points, spin-polarised): 32 s on 16 vCPUs (AMD EPYC).", "r²SCAN+rVV10 single point with independent-particle optics (12 atoms, 96 k-points, 171 bands, k·p interpolation between the k-points, spin-polarised): 2.3 min on 16 vCPUs (Intel Xeon).", "r²SCAN+rVV10 single point with independent-particle optics (12 atoms, 96 k-points, 1 k-point for the optics, 34 empty bands, spin-polarised): 43 s on 16 vCPUs (AMD EPYC).", "Together these used 73 vCPU-minutes."]}}